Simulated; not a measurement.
{"formula": "Nd2Te5", "space_group": "Cmcm", "property": "plasma frequency and Fermi velocity", "method": {"name": "r²SCAN+rVV10", "program": "Our DFT code and BoltzTraP2 26.3.1", "known_error": "In our tests on 28 metals, its plasma frequencies missed the measured ones by 13% in the median and were mostly too high, most of all in the magnets Fe and FeSn, at 1.7 and 2.6 times the measured."}, "notes": ["BoltzTraP2 interpolated the bands from 11426 irreducible k-points. The sums over the Fermi surface are at 300 K, without spin–orbit coupling. The plasma frequency is Drude's, unscreened. All electrons are taken to have one mean free path λ, which isn't calculated. Correlations that make electrons heavier are left out.", "The remaining notes are on the crystal's structure and ground state.", "Nd is calculated as trivalent, with its 4f electrons held in the core, so their moment and levels are left out. Its PAW file is pslibrary's, regenerated with an added f projector that was set by agreement with VASP.", "The ground state's values with spin–orbit coupling are our DFT code's without it, plus the changes that VASP finds in r²SCAN, since our DFT code can't add it with our PAW files that hold 4f electrons in the core."], "caution": "Some of these results are doubtful; see the notes after them.", "values": {"plasma_frequency_eV": 5.48, "rms_fermi_velocity_1e5_m_per_s": 14.6, "resistivity_times_mean_free_path_1e-16_ohm_m2": 24.1, "lowest_plasma_frequency_eV": 0.13, "highest_plasma_frequency_eV": 6.77, "resistivity_times_mean_free_path_along_best_axis_1e-16_ohm_m2": 15.8, "resistivity_times_mean_free_path_along_worst_axis_1e-16_ohm_m2": null}, "structure": {"cell": {"a": 4.436, "b": 44.608, "c": 4.393}, "sites": [["Nd", "4c", 0, 0.0986, 0.25], ["Nd", "4c", 0, 0.307, 0.25], ["Te", "4c", 0, 0.1731, 0.25], ["Te", "4c", 0, 0.3797, 0.25], ["Te", "4c", 0, 0.5421, 0.25], ["Te", "4c", 0, 0.7501, 0.25], ["Te", "4c", 0, 0.9581, 0.25]], "relaxed_in": "r²SCAN+rVV10", "starting_structure": "a measured one from the Crystallography Open Database"}, "ground_state": {"method": "r²SCAN+rVV10", "program": "our DFT code", "energy_above_hull_meV_per_atom": 1, "magnetic_order_without_4f_moments": "none"}, "notes_on_the_results": {"notes": ["The plasma frequency is 6.77 eV along a, 6.66 along c and 0.13 along b, with a root mean square of 5.48. On their own k-mesh, these sums have 0.17 states per eV and atom at the Fermi level.", "The resistivity times λ is 15.8 × 10⁻¹⁶ Ω m² along a, 16.4 along c and 33000 along b, with a harmonic mean of 24.1. A product of over 999 isn't given as a value, since it is only rough, and the k-mesh's noise can make it far too low.", "A plasma frequency under 0.2 eV may be mostly the k-mesh's noise."]}, "run_times": {"this_property": ["Our DFT code, r²SCAN+rVV10 single point with band energies, 25 runs (14 atoms, 108 k-points): from 16 s (bands at 50 k-points) to 4.2 min (bands at 1,269 k-points) on 16 vCPUs (AMD EPYC), summing to 44 min.", "BoltzTraP2, band interpolation and Boltzmann transport, 5 runs (14 atoms, 7 bands): from 7 s (108 irreducible k-points) to 20 s (1,560 irreducible k-points) on 4 vCPUs (AMD EPYC), summing to 53 s.", "BoltzTraP2, band interpolation and Boltzmann transport, 2 runs (14 atoms, 7 bands): 54 s (4,334 irreducible k-points) and 10 min (11,426 irreducible k-points) on 32 vCPUs (AMD EPYC).", "Together these used 18 vCPU-hours."]}}